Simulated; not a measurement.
{"film": "amorphous Ga–Zn oxide (Ga:Zn = 1:5)", "defect": "one added H", "method": "Plane-wave PAW DFT in VASP 6.6.1, with the potentials In_d, Ga_d_GW, Zn, O and H, at 450 eV, in a periodic amorphous cell of about 72 metal atoms, made self-consistent at the one k-point (¼, ¼, ¼). Each run begins with a rough one in PBEsol, which in a charged cell gives a BRMIX warning, as it starts from neutral atoms. Every run is a single point at a structure that r²SCAN relaxed in our DFT code, in a cell that a learned potential had quenched. A defect's structure is a minimum from a search about one site. It needn't be the lowest there, nor its charge the stable one. The cell has one defect for about 100 O, and a uniform background cancels any charge. Its O are matched to the perfect film's by the least movement, which also names any vacant site, and a distance from the defect is from the nearest of that site and its H. r²SCAN and LAK are meta-GGAs, and HSE06 is a screened hybrid. A quadrupole coupling, as NMR sees it, is C_Q = eQV_zz/h, where V_zz is the largest principal value in size of the electric field gradient at the nucleus, with the atoms at rest and no spin. η is that tensor's asymmetry, from 0 to 1, and near 1 the sign of C_Q means little. Q is 2.85783 for ²H, −25.58 for ¹⁷O, 772 for ¹¹⁵In, 107 for ⁷¹Ga and 122 for ⁶⁷Zn, in mb (Pyykkö, Mol. Phys. 116, 1328, 2018), the last good to 8%. The cores are frozen, so their polarisation is left out. The atoms described are any H, any hydroxyl's O, the nearest metal to any H on metal and, where electrons are trapped, the nearby metal or pair of metals whose spheres gain most s electrons in r²SCAN. Beside an H, those must also match the metals that hold the electrons in our DFT code. If that leaves no O or no metal, the most changed one is added, which is that within 4 Å whose 1s level the defect moves most, up or down. In, Ga and Zn count as bonded to O within 2.65, 2.35 and 2.5 Å, and to H within 2.45, 2.2 and 2.25, and H to O within 1.3.", "film's_making": "The film is modelled by 7 cubic, periodic and stoichiometric cells of 150 atoms, with no surface and no hydrogen of their own. A learned potential cooled each from a melt, at 30 K/ps from 1,900 to 700 K, at no pressure. Most compositions were cooled more slowly, but those like this one then tend to crystallise. 1 more of this film's cells was dropped for beginning to crystallise. r²SCAN relaxed the cells to zero pressure, though a cube keeps a shear stress of about 1 GPa, and aged them: it put a vacancy (neutral, and +2) or a proton at each O, or a hydride beside each metal atom, relaxed, undid that and relaxed again, and kept any form that was over 0.04 eV lower with no O–O or metal–metal bond. A wider search can still find lower ones. A sputtered or ALD film isn't made so, and its structure may differ.", "known_errors": "Against PySCF's r²SCAN with all electrons in 11 small molecules, the gradients at In, Ga and Zn were on average 10 to 12% too small with the usual potentials, and 2 to 4% with semicore ones, which free the next s and p shells. With either they were about 4% too small at O, and 3% too large at H. In four cells of amorphous InGaZnO₄, semicore potentials raised In's by 10%, Ga's by 9% and Zn's by 4%. No value here is corrected for that. In five defects' cells with the usual potentials, a cutoff of 600 eV or four k-points moved an element's in r²SCAN by under 1% on average. No larger cell was tried, and no second code has repeated a film.", "lab_check": "Against seven measured couplings of Zn, Ga and O in crystalline oxides and hydroxides, r²SCAN's median miss was 20%, which misses our bar of 15%, LAK's 20% and HSE06's 18%. r²SCAN's were 20 to 26% too small at three Ga, 43% at the one Zn, and up to 17% too large at three O. With semicore potentials, which we tried afterwards, its median miss was 18%. We found none at In or H, or in a film.", "series": "Quadrupole couplings: added H atoms in amorphous Ga–Zn oxide (Ga:Zn = 1:5)", "cell": {"name": "cell 7, site 147", "atoms_with_no_defect": "Ga12 Zn60 O78", "side_Å": 12.29, "film's_density_g/cm³": 5.27}, "charge": "+1", "hydrogen_is": "a hydroxyl", "atoms_within_4_Å_of_the_defect_or_described_below,_by_their_numbers_in_this_cell,_xyz_in_Å": "H 150: 0.00 0.00 0.00; O 102: 0.05 -0.98 0.12; O 73: -0.92 1.50 -0.50; Zn 35: -2.02 -1.13 0.63; Ga 4: 1.54 -1.46 1.25; Zn 17: 0.19 -1.80 -1.90; Ga 9: -1.65 0.64 -1.95; Zn 57: 0.49 2.75 -0.32; O 137: 2.16 1.95 0.25; O 148: -2.77 -0.54 -1.09; O 115: -0.39 -0.24 -3.01; Zn 61: -2.38 1.78 0.84; O 147: -2.35 0.21 2.02; O 85: 1.23 -0.79 2.91; O 77: 3.11 -1.03 0.38; Zn 68: -0.80 -0.09 3.33; O 131: 1.94 -2.56 -1.71; Ga 6: 3.23 -1.29 -1.43; O 126: -1.26 -3.01 -2.07; O 109: 0.09 1.62 3.58; O 149: 1.51 -3.24 1.70; O 133: 3.37 0.51 -2.07", "nuclei": [{"nucleus": "²H of atom 150", "is": "a hydroxyl's H", "neighbours_(and_how_many_O_each_metal_has)": "nearest O at 0.993 and 1.83 Å; its O has Ga at 1.93 Å (4 O), Zn at 2.13 Å (4 O), Zn at 2.19 Å (4 O)", "C_Q_MHz": {"r²SCAN": 0.216, "LAK": 0.214, "HSE06": 0.216}, "η": {"r²SCAN": 0.04, "LAK": 0.04, "HSE06": 0.03}}, {"nucleus": "¹⁷O of atom 102", "is": "a hydroxyl's O", "neighbours_(and_how_many_O_each_metal_has)": "Ga at 1.93 Å (4 O), Zn at 2.13 Å (4 O), Zn at 2.19 Å (4 O); H at 0.993 Å", "from_the_defect_Å": 0.99, "in_the_perfect_film": "Ga at 1.82 Å (4 O), Zn at 1.94 Å (4 O), Zn at 1.96 Å (4 O)", "moved_from_there_Å": 0.28, "in_the_perfect_film_in_r²SCAN": {"C_Q_MHz": 5.0, "η": 0.49}, "C_Q_MHz": {"r²SCAN": -4.45, "LAK": -4.72, "HSE06": -4.52}, "η": {"r²SCAN": 0.61, "LAK": 0.55, "HSE06": 0.63}}, {"nucleus": "⁶⁷Zn of atom 17", "is": "the most changed metal within 4 Å", "neighbours": "O at 1.90, 1.92, 2.00 and 2.19 Å; nearest metal Ga at 3.06 Å", "from_the_defect_Å": 2.63, "in_the_perfect_film": "O at 1.92, 1.96, 1.96 and 2.06 Å; nearest metal Ga at 3.03 Å", "moved_from_there_Å": 0.16, "in_the_perfect_film_in_r²SCAN": {"C_Q_MHz": -12.6, "η": 0.73}, "C_Q_MHz": {"r²SCAN": 26.4, "LAK": 27.0, "HSE06": 27.2}, "η": {"r²SCAN": 0.68, "LAK": 0.67, "HSE06": 0.69}}], "other_atoms_within_4_Å": {"columns": "the atom (and its neighbours), its distance from the defect in Å, C_Q in MHz in the perfect film in r²SCAN, the same here in r²SCAN, LAK and HSE06, and η here in r²SCAN", "rows": ["O 73 (GaZn2) 1.83 5.26 3.57 3.38 3.68 0.68", "Zn 35 (4 O) 2.40 10.0 19.7 20.1 20.3 0.60", "Ga 4 (4 O) 2.46 12.9 15.1 15.2 15.8 0.79", "Ga 9 (4 O) 2.64 9.4 -4.5 -4.5 -4.6 0.90", "Zn 57 (4 O) 2.81 25.2 21.4 21.8 21.8 0.72", "O 137 (GaZn2) 2.92 -3.75 -3.63 -3.41 -3.81 0.81", "O 148 (GaZn2) 3.02 3.46 3.62 3.47 3.72 0.71", "O 115 (Ga2Zn) 3.05 4.70 5.00 4.64 5.21 0.58", "Zn 61 (4 O) 3.09 11.4 -11.8 -12.0 -12.3 0.47", "O 147 (Zn4) 3.10 -2.32 -2.09 -2.08 -2.12 0.66", "O 85 (GaZn3) 3.26 2.45 2.57 2.44 2.70 0.56", "O 77 (Ga2Zn) 3.30 5.48 5.53 5.22 5.69 0.81", "Zn 68 (4 O) 3.43 21.4 -24.5 -25.0 -25.5 0.87", "O 131 (GaZn3) 3.64 3.81 3.75 3.55 3.86 0.32", "Ga 6 (4 O) 3.76 28.7 27.3 27.3 28.2 0.24", "O 126 (Zn4) 3.87 4.07 4.26 4.08 4.37 0.24", "O 109 (Zn4) 3.93 1.75 1.82 1.76 1.85 0.65", "O 149 (GaZn2) 3.96 4.62 4.93 4.52 5.11 0.69", "O 133 (Ga3) 3.98 4.42 4.36 4.12 4.46 0.44"]}, "run_times": ["r²SCAN ground state, with core levels and field gradients, in VASP, 2 runs (150 to 151 atoms): 323 to 501 s each on 16 vCPUs (AMD EPYC, Intel Xeon).", "LAK ground state, with core levels and field gradients, in VASP (151 atoms): 633 s on 16 vCPUs (AMD EPYC).", "HSE06 ground state, with core levels and field gradients, in VASP (151 atoms): 2,960 s on 16 vCPUs (AMD EPYC)."]}